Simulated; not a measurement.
{"formula": "Mn4Pd3Au8", "space_group": "P4/mmm", "property": "orbital make-up of the electronic states", "method": {"name": "r²SCAN, with Löwdin's projections of the states", "program": "our DFT code", "known_error": "In our tests on 61 crystals, our DFT code and VASP agreed within 0.05 eV on a centre and 1 point on a share nine times in ten, but another choice of orbitals often changes a share by 10 to 60% of itself, and typically moves a centre by 0.1 eV, or by 0.3 for an early metal's d and 0.7 for a metal's p."}, "notes": ["Our DFT code projects the states on free atoms' orbitals, made orthogonal by Löwdin's method, and our own script averages over energy, so counts and shares are approximate.", "A shell's centre is the mean energy of the middle 80% of its filled states, over all its element's atoms, and its marks are the means around their 10% and 90% points. Its count includes its share of the bonds, so a formally empty shell has one too.", "Energies are from the Fermi level, and states are counted down to −12 eV. A shell may have gaps between its marks, so its centre is a mean and needn't be a level. Weight in a distant band can pull a mark far out, and the centre too.", "Densities of states are of both spins, and are converged to about 5%, except beside narrow peaks and in dips. Those at the Fermi level are averaged over about 0.1 eV, so beside a steep edge they take in its tail.", "These states are calculated without spin–orbit coupling, which would split Au 5d.", "The remaining notes are on the crystal's structure and ground state.", "r²SCAN can give a metal moments that are too large, or that the real one lacks, and can choose the wrong order."], "caution": "Some of these results are doubtful; see the notes after them.", "structure": {"cell": {"a": 5.589, "c": 8.127}, "sites": [["Mn", "1a", 0, 0, 0], ["Mn", "1c", 0.5, 0.5, 0], ["Mn", "2e", 0, 0.5, 0.5], ["Pd", "1b", 0, 0, 0.5], ["Pd", "2f", 0, 0.5, 0], ["Au", "8r", 0.2525, 0.2525, 0.2542]], "relaxed_in": "r²SCAN", "starting_structure": "a calculated one from the Alexandria database"}, "values": {"filled_shells": {"Mn 3d": {"electrons_per_atom": 5.4, "centre_eV": -3.44, "lower_mark_eV": -5.5, "upper_mark_eV": -1.8}, "Pd 4d": {"electrons_per_atom": 9.5, "centre_eV": -2.76, "lower_mark_eV": -5.5, "upper_mark_eV": -1.4}, "Au 5d": {"electrons_per_atom": 9.7, "centre_eV": -4.81, "lower_mark_eV": -6.4, "upper_mark_eV": -2.6}}, "states_at_the_fermi_level_per_eV_per_atom": 0.31, "mean_states_per_eV_per_atom_in_ranges_from_the_fermi_level": {"−1.5 to 0 eV": 0.4, "−0.3 to 0 eV": 0.31, "0 to 0.3 eV": 0.34, "0 to 1.5 eV": 0.41}, "shares_at_the_fermi_level_percent": {"Mn 3d": 21, "Au 5d": 11, "Pd 4d": 10, "the rest": 59}, "states_at_the_fermi_level_per_eV_per_atom_of_its_element": {"Mn 3d": 0.24, "Pd 4d": 0.16, "Au 5d": 0.063}}, "ground_state": {"method": "r²SCAN", "program": "our DFT code", "energy_above_hull_meV_per_atom": 52, "magnetic_order": "ferromagnetic", "kind_of_order_is_decided_in_this_method": false}, "notes_on_the_results": {"notes": ["Within 1.5 eV of the Fermi level the density of states, per eV and atom and averaged over about 0.1 eV, is highest (1.19) at the lower end of that range. Within 1.5 eV of the Fermi level it is lowest (0.30) at −0.40 eV.", "The rest of the states lies in shells that aren't named, such as most elements' outer s, or in no orbital, as between the atoms. At the Fermi level it is so large that the named shells are a poor description. Most metals' empty p shells aren't projected on, so their neighbours' counts and shares take in part of that weight.", "The remaining notes are on the crystal's structure and ground state.", "The crystal's relaxation moved far from the starting structure.", "The crystal's relaxation began in space group Pm-3m with 15 atoms in the primitive cell, and didn't keep that symmetry.", "The magnetic order is undecided, since an order that lay near or below parallel spins in rougher runs has no final run on this structure."]}, "run_times": {"this_property": ["Our DFT code, r²SCAN single point with density of states (15 atoms, 245 k-points, 1,152-point k-mesh for the density of states, spin-polarised): 1.9 min on 16 vCPUs (Intel Xeon)."]}}